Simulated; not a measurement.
{"material": "amorphous Nb₁O₁.₅₂N₀.₆₅ on 4H-SiC", "family": "amorphous insulators on GaN and silicon carbide", "design": {"channel": "4H-SiC", "host": "Nb", "guest": null, "share": 0.1, "nitrogen": 0.3}, "what": "one periodic stack of amorphous Nb₁O₁.₅₂N₀.₆₅ and 4H-SiC(0001), with two interfaces", "formula": "Nb31C120H24N23O55Si120", "method": "Quenched from the melt with the learned potential PET-MAD, and partly relaxed in r²SCAN with the channel's inner planes held. The barriers use this stack's line-up, HSE06 edges for the channel, and dielectric-dependent PBE0 edges for the vibrating glass. The channel is two mirrored halves, whose backs are capped with hydrogen and face each other across a gap.", "check_against_measurements": {"summary": "Barriers for holes were compared with 18 photoemission values from three groups, mostly of simple oxides on GaN. A change of insulator within one group's values was 0.63 eV off, against 1.03 eV for predicting no change, but among the metal oxides alone it was hardly better than predicting no change. Barriers for electrons failed the same check (1.6 eV off, no better than no change), and oxynitrides, the interface's own dipole and the other properties are unchecked.", "properties": {"barrier for holes": {"bar": "missed, with an error in a change of 0.63 eV, where 0.5 was allowed and predicting no change gives 1.03", "least_change_taken_as_resolved": "0.65 eV"}}, "failed": {"barrier for electrons": "an error in a change of 1.63 eV, against a bar of 0.50 and 1.60 for predicting no change"}}, "known_limit": "Against 12 measured cases on GaN and SiC, ten of this method's conduction edges were within about 0.8 eV, as often high as low. MgO's was about 3 eV too low, and that of an oxide of Al and Ti 1.5 eV too high. So a change in the barrier for electrons between insulators was no better than predicting none.", "caveats": ["By our own rule, a cell is partly crystallised if its cations' strongest Bragg peak is over half a perfect crystal's. Glassy ones have 0.15 to 0.4 of it, and some lie between.", "The hybrid's gaps of these glasses can miss those of real films by about 2 eV either way. Silica's is 9.9 eV against a measured 8.9 (Afanas'ev and Stesmans, 2000), and MgO's barriers on GaN are 2.3 eV for holes and 0.1 for electrons, against a measured 1.2 and 2.8 (Supardan and colleagues, 2019)."], "quench_ps": 13.8, "partly_crystallised": false, "strongest_bragg_peak_of_the_cations": 0.319, "barriers_ev": {"electrons": -0.793, "holes": 1.26}, "r2scan_gap_at_one_k_point_ev": 1.284, "largest_force_left_ev_angstrom": 0.479, "structure_from_learned_potential": {"lattice_angstrom": [[9.228, 5.328, 0.0], [-9.228, 5.328, 0.0], [0.0, 0.0, 46.346]], "sites_fractional": [["Si", 0.0058, 0.5062, 0.5919], ["Si", 0.1715, 0.8362, 0.5913], ["Si", 0.9967, 0.999, 0.592], ["Si", 0.1623, 0.3293, 0.5922], ["Si", 0.3326, 0.6651, 0.5894], ["Si", 0.3301, 0.1643, 0.5912], ["Si", 0.4972, 0.5003, 0.591], ["Si", 0.6639, 0.8308, 0.5916], ["Si", 0.5017, 0.0002, 0.5903], ["Si", 0.6657, 0.3341, 0.5917], ["Si", 0.8335, 0.6689, 0.5922], ["Si", 0.8306, 0.1677, 0.5921], ["C", 0.169, 0.6702, 0.5768], ["C", 0.335, 0.0012, 0.5774], ["C", 0.1638, 0.1649, 0.578], ["C", 0.3291, 0.4962, 0.5775], ["C", 0.5, 0.8324, 0.5774], ["C", 0.4978, 0.3332, 0.5784], ["C", 0.6662, 0.6659, 0.5776], ["C", 0.8303, 0.9996, 0.5782], ["C", 0.6669, 0.1681, 0.5772], ["C", 0.8349, 0.5022, 0.5791], ["C", 0.0019, 0.8345, 0.5786], ["C", 0.9987, 0.3345, 0.5786], ["Si", 0.1669, 0.6674, 0.5366], ["Si", 0.3335, 0.0002, 0.5369], ["Si", 0.1659, 0.1663, 0.5372], ["Si", 0.3321, 0.4987, 0.5369], ["Si", 0.5004, 0.8334, 0.5368], ["Si", 0.4996, 0.3332, 0.5373], ["Si", 0.6667, 0.6666, 0.5371], ["Si", 0.8326, 0.9999, 0.5373], ["Si", 0.667, 0.167, 0.537], ["Si", 0.8337, 0.5004, 0.5377], ["Si", 0.0004, 0.8336, 0.5374], ["Si", 0.9996, 0.3334, 0.5375], ["C", 0.1667, 0.5, 0.5235], ["C", 0.3333, 0.8333, 0.5235], ["C", 0.1667, 1.0, 0.5235], ["C", 0.3333, 0.3333, 0.5235], ["C", 0.5, 0.6667, 0.5235], ["C", 0.5, 0.1667, 0.5235], ["C", 0.6667, 0.5, 0.5235], ["C", 0.8333, 0.8333, 0.5235], ["C", 0.6667, 1.0, 0.5235], ["C", 0.8333, 0.3333, 0.5235], ["C", 0.0, 0.6667, 0.5235], ["C", 0.0, 0.1667, 0.5235], ["Si", 0.1667, 0.5, 0.4826], ["Si", 0.3333, 0.8333, 0.4826], ["Si", 0.1667, 1.0, 0.4826], ["Si", 0.3333, 0.3333, 0.4826], ["Si", 0.5, 0.6667, 0.4826], ["Si", 0.5, 0.1667, 0.4826], ["Si", 0.6667, 0.5, 0.4826], ["Si", 0.8333, 0.8333, 0.4826], ["Si", 0.6667, 1.0, 0.4826], ["Si", 0.8333, 0.3333, 0.4826], ["Si", 0.0, 0.6667, 0.4826], ["Si", 0.0, 0.1667, 0.4826], ["C", 0.1667, 0.6667, 0.469], ["C", 0.3333, 0.0, 0.469], ["C", 0.1667, 0.1667, 0.469], ["C", 0.3333, 0.5, 0.469], ["C", 0.5, 0.8333, 0.469], ["C", 0.5, 0.3333, 0.469], ["C", 0.6667, 0.6667, 0.469], ["C", 0.8333, 0.0, 0.469], ["C", 0.6667, 0.1667, 0.469], ["C", 0.8333, 0.5, 0.469], ["C", 0.0, 0.8333, 0.469], ["C", 0.0, 0.3333, 0.469], ["Si", 0.1667, 0.6667, 0.4283], ["Si", 0.3333, 0.0, 0.4283], ["Si", 0.1667, 0.1667, 0.4283], ["Si", 0.3333, 0.5, 0.4283], ["Si", 0.5, 0.8333, 0.4283], ["Si", 0.5, 0.3333, 0.4283], ["Si", 0.6667, 0.6667, 0.4283], ["Si", 0.8333, 0.0, 0.4283], ["Si", 0.6667, 0.1667, 0.4283], ["Si", 0.8333, 0.5, 0.4283], ["Si", 0.0, 0.8333, 0.4283], ["Si", 0.0, 0.3333, 0.4283], ["C", 1.0, 0.5, 0.4148], ["C", 0.1667, 0.8333, 0.4148], ["C", 0.0, 0.0, 0.4148], ["C", 0.1667, 0.3333, 0.4148], ["C", 0.3333, 0.6667, 0.4148], ["C", 0.3333, 0.1667, 0.4148], ["C", 0.5, 0.5, 0.4148], ["C", 0.6667, 0.8333, 0.4148], ["C", 0.5, 1.0, 0.4148], ["C", 0.6667, 0.3333, 0.4148], ["C", 0.8333, 0.6667, 0.4148], ["C", 0.8333, 0.1667, 0.4148], ["Si", 1.0, 0.5, 0.374], ["Si", 0.1667, 0.8333, 0.374], ["Si", 0.0, 0.0, 0.374], ["Si", 0.1667, 0.3333, 0.374], ["Si", 0.3333, 0.6667, 0.374], ["Si", 0.3333, 0.1667, 0.374], ["Si", 0.5, 0.5, 0.374], ["Si", 0.6667, 0.8333, 0.374], ["Si", 0.5, 1.0, 0.374], ["Si", 0.6667, 0.3333, 0.374], ["Si", 0.8333, 0.6667, 0.374], ["Si", 0.8333, 0.1667, 0.374], ["C", 0.1667, 0.6667, 0.3604], ["C", 0.3333, 0.0, 0.3604], ["C", 0.1667, 0.1667, 0.3604], ["C", 0.3333, 0.5, 0.3604], ["C", 0.5, 0.8333, 0.3604], ["C", 0.5, 0.3333, 0.3604], ["C", 0.6667, 0.6667, 0.3604], ["C", 0.8333, 0.0, 0.3604], ["C", 0.6667, 0.1667, 0.3604], ["C", 0.8333, 0.5, 0.3604], ["C", 0.0, 0.8333, 0.3604], ["C", 0.0, 0.3333, 0.3604], ["H", 0.1667, 0.6667, 0.3373], ["H", 0.3333, 0.0, 0.3373], ["H", 0.1667, 0.1667, 0.3373], ["H", 0.3333, 0.5, 0.3373], ["H", 0.5, 0.8333, 0.3373], ["H", 0.5, 0.3333, 0.3373], ["H", 0.6667, 0.6667, 0.3373], ["H", 0.8333, 0.0, 0.3373], ["H", 0.6667, 0.1667, 0.3373], ["H", 0.8333, 0.5, 0.3373], ["H", 0.0, 0.8333, 0.3373], ["H", 0.0, 0.3333, 0.3373], ["Si", 0.0027, 0.5076, 0.9981], ["Si", 0.1681, 0.8396, 0.0007], ["Si", 0.0024, 0.0035, 0.0], ["Si", 0.1698, 0.3419, 0.9995], ["Si", 0.3362, 0.6727, 0.0007], ["Si", 0.334, 0.17, 0.9991], ["Si", 0.5018, 0.5071, 0.0014], ["Si", 0.6699, 0.8409, 0.0025], ["Si", 0.5017, 0.0047, 0.9997], ["Si", 0.6635, 0.3367, 0.9991], ["Si", 0.8307, 0.6712, 0.9989], ["Si", 0.8354, 0.1721, 0.9999], ["C", 0.168, 0.6719, 0.0134], ["C", 0.336, 0.0054, 0.0136], ["C", 0.1687, 0.1724, 0.0127], ["C", 0.3346, 0.5052, 0.0143], ["C", 0.5014, 0.8388, 0.0141], ["C", 0.4987, 0.3368, 0.0134], ["C", 0.6683, 0.6726, 0.0148], ["C", 0.8377, 0.0069, 0.014], ["C", 0.6681, 0.1719, 0.0132], ["C", 0.8331, 0.5035, 0.0118], ["C", 0.999, 0.8355, 0.0137], ["C", 0.0012, 0.3393, 0.0127], ["Si", 0.1665, 0.6672, 0.0541], ["Si", 0.334, 0.0011, 0.0542], ["Si", 0.1672, 0.1678, 0.0538], ["Si", 0.3333, 0.5007, 0.0546], ["Si", 0.4997, 0.8342, 0.0546], ["Si", 0.4995, 0.3334, 0.0542], ["Si", 0.6673, 0.6676, 0.0548], ["Si", 0.8346, 0.0015, 0.0545], ["Si", 0.6669, 0.1677, 0.054], ["Si", 0.8335, 0.5005, 0.0534], ["Si", 0.9994, 0.8332, 0.0542], ["Si", 0.0001, 0.3345, 0.0538], ["C", 0.1667, 0.5, 0.0678], ["C", 0.3333, 0.8333, 0.0678], ["C", 0.1667, 1.0, 0.0678], ["C", 0.3333, 0.3333, 0.0678], ["C", 0.5, 0.6667, 0.0678], ["C", 0.5, 0.1667, 0.0678], ["C", 0.6667, 0.5, 0.0678], ["C", 0.8333, 0.8333, 0.0678], ["C", 0.6667, 1.0, 0.0678], ["C", 0.8333, 0.3333, 0.0678], ["C", 0.0, 0.6667, 0.0678], ["C", 0.0, 0.1667, 0.0678], ["Si", 0.1667, 0.5, 0.1087], ["Si", 0.3333, 0.8333, 0.1087], ["Si", 0.1667, 1.0, 0.1087], ["Si", 0.3333, 0.3333, 0.1087], ["Si", 0.5, 0.6667, 0.1087], ["Si", 0.5, 0.1667, 0.1087], ["Si", 0.6667, 0.5, 0.1087], ["Si", 0.8333, 0.8333, 0.1087], ["Si", 0.6667, 1.0, 0.1087], ["Si", 0.8333, 0.3333, 0.1087], ["Si", 0.0, 0.6667, 0.1087], ["Si", 0.0, 0.1667, 0.1087], ["C", 0.1667, 0.6667, 0.1223], ["C", 0.3333, 0.0, 0.1223], ["C", 0.1667, 0.1667, 0.1223], ["C", 0.3333, 0.5, 0.1223], ["C", 0.5, 0.8333, 0.1223], ["C", 0.5, 0.3333, 0.1223], ["C", 0.6667, 0.6667, 0.1223], ["C", 0.8333, 0.0, 0.1223], ["C", 0.6667, 0.1667, 0.1223], ["C", 0.8333, 0.5, 0.1223], ["C", 0.0, 0.8333, 0.1223], ["C", 0.0, 0.3333, 0.1223], ["Si", 0.1667, 0.6667, 0.163], ["Si", 0.3333, 0.0, 0.163], ["Si", 0.1667, 0.1667, 0.163], ["Si", 0.3333, 0.5, 0.163], ["Si", 0.5, 0.8333, 0.163], ["Si", 0.5, 0.3333, 0.163], ["Si", 0.6667, 0.6667, 0.163], ["Si", 0.8333, 0.0, 0.163], ["Si", 0.6667, 0.1667, 0.163], ["Si", 0.8333, 0.5, 0.163], ["Si", 0.0, 0.8333, 0.163], ["Si", 0.0, 0.3333, 0.163], ["C", 1.0, 0.5, 0.1764], ["C", 0.1667, 0.8333, 0.1764], ["C", 0.0, 0.0, 0.1764], ["C", 0.1667, 0.3333, 0.1764], ["C", 0.3333, 0.6667, 0.1764], ["C", 0.3333, 0.1667, 0.1764], ["C", 0.5, 0.5, 0.1764], ["C", 0.6667, 0.8333, 0.1764], ["C", 0.5, 1.0, 0.1764], ["C", 0.6667, 0.3333, 0.1764], ["C", 0.8333, 0.6667, 0.1764], ["C", 0.8333, 0.1667, 0.1764], ["Si", 1.0, 0.5, 0.2173], ["Si", 0.1667, 0.8333, 0.2173], ["Si", 0.0, 0.0, 0.2173], ["Si", 0.1667, 0.3333, 0.2173], ["Si", 0.3333, 0.6667, 0.2173], ["Si", 0.3333, 0.1667, 0.2173], ["Si", 0.5, 0.5, 0.2173], ["Si", 0.6667, 0.8333, 0.2173], ["Si", 0.5, 1.0, 0.2173], ["Si", 0.6667, 0.3333, 0.2173], ["Si", 0.8333, 0.6667, 0.2173], ["Si", 0.8333, 0.1667, 0.2173], ["C", 0.1667, 0.6667, 0.2309], ["C", 0.3333, 0.0, 0.2309], ["C", 0.1667, 0.1667, 0.2309], ["C", 0.3333, 0.5, 0.2309], ["C", 0.5, 0.8333, 0.2309], ["C", 0.5, 0.3333, 0.2309], ["C", 0.6667, 0.6667, 0.2309], ["C", 0.8333, 0.0, 0.2309], ["C", 0.6667, 0.1667, 0.2309], ["C", 0.8333, 0.5, 0.2309], ["C", 0.0, 0.8333, 0.2309], ["C", 0.0, 0.3333, 0.2309], ["H", 0.1667, 0.6667, 0.254], ["H", 0.3333, 0.0, 0.254], ["H", 0.1667, 0.1667, 0.254], ["H", 0.3333, 0.5, 0.254], ["H", 0.5, 0.8333, 0.254], ["H", 0.5, 0.3333, 0.254], ["H", 0.6667, 0.6667, 0.254], ["H", 0.8333, 0.0, 0.254], ["H", 0.6667, 0.1667, 0.254], ["H", 0.8333, 0.5, 0.254], ["H", 0.0, 0.8333, 0.254], ["H", 0.0, 0.3333, 0.254], ["O", 0.5848, 0.5746, 0.811], ["O", 0.3379, 0.669, 0.9654], ["O", 0.8745, 0.6035, 0.8303], ["Nb", 0.1218, 0.2082, 0.7704], ["O", 0.1665, 0.6785, 0.7368], ["O", 0.8342, 0.6893, 0.6273], ["N", 0.1819, 0.1139, 0.689], ["O", 0.1699, 0.8598, 0.966], ["O", 0.2005, 0.8369, 0.68], ["O", 0.3251, 0.032, 0.9146], ["O", 0.4533, 0.5891, 0.9171], ["Nb", 0.6335, 0.1722, 0.6498], ["O", 0.0491, 0.8628, 0.733], ["O", 0.1428, 0.3065, 0.6275], ["Nb", 0.2228, 0.9693, 0.8219], ["O", 0.6982, 0.2897, 0.8493], ["Nb", 0.8762, 0.3298, 0.7819], ["Nb", 0.0536, 0.6292, 0.832], ["O", 0.3127, 0.1445, 0.6262], ["N", 0.1707, 0.8149, 0.8549], ["O", 0.7372, 0.3878, 0.7928], ["N", 0.4582, 0.1182, 0.6744], ["Nb", 0.6693, 0.0459, 0.9389], ["O", 0.6446, 0.8765, 0.9153], ["Nb", 0.9758, 0.1619, 0.651], ["Nb", 0.8203, 0.8261, 0.6536], ["N", 0.4234, 0.7499, 0.7946], ["O", 0.2279, 0.6755, 0.9083], ["N", 0.3531, 0.4383, 0.8599], ["Nb", 0.1394, 0.9765, 0.9374], ["N", 0.0256, 0.5235, 0.9609], ["O", 0.989, 0.462, 0.8608], ["Nb", 0.2585, 0.757, 0.7722], ["N", 0.6418, 0.1802, 0.9135], ["O", 0.3318, 0.1606, 0.9632], ["Nb", 0.7932, 0.3013, 0.8816], ["O", 0.396, 0.9421, 0.7653], ["N", 0.2496, 0.3436, 0.7421], ["Nb", 0.653, 0.4474, 0.8235], ["O", 0.2869, 0.4219, 0.8033], ["Nb", 0.5315, 0.5474, 0.883], ["O", 0.422, 0.032, 0.8207], ["Nb", 0.8773, 0.6393, 0.9255], ["O", 0.4577, 0.2974, 0.8265], ["O", 0.0752, 0.0874, 0.9108], ["O", 0.0351, 0.5072, 0.7973], ["Nb", 0.2306, 0.3165, 0.7026], ["O", 0.7009, 0.1242, 0.7823], ["O", 0.1914, 0.8418, 0.6272], ["O", 0.3341, 0.6619, 0.6249], ["O", 0.6518, 0.4958, 0.8631], ["N", 0.8263, 0.1672, 0.6301], ["Nb", 0.1633, 0.438, 0.8693], ["O", 0.4944, 0.3524, 0.9103], ["N", 0.1395, 0.7917, 0.7987], ["Nb", 0.9269, 0.3831, 0.7023], ["O", 0.3416, 0.6811, 0.6755], ["O", 0.4874, 0.5121, 0.626], ["O", 0.5497, 0.7072, 0.859], ["N", 0.9734, 0.9948, 0.6292], ["N", 0.6595, 0.3227, 0.6285], ["Nb", 0.2602, 0.2588, 0.8328], ["Nb", 0.1868, 0.6797, 0.6534], ["Nb", 0.6254, 0.6878, 0.9412], ["O", 0.0411, 0.5375, 0.6262], ["O", 0.0156, 0.0019, 0.965], ["O", 0.9188, 0.3392, 0.7436], ["O", 0.3862, 0.4552, 0.6807], ["O", 0.9909, 0.0758, 0.7421], ["O", 0.4642, 0.9137, 0.8798], ["O", 0.1791, 0.3694, 0.9646], ["Nb", 0.5022, 0.2214, 0.9329], ["N", 0.1973, 0.1187, 0.7961], ["Nb", 0.1778, 0.5239, 0.9422], ["O", 0.6366, 0.7099, 0.6759], ["Nb", 0.2797, 0.0335, 0.661], ["N", 0.0547, 0.3081, 0.6893], ["O", 0.6751, 0.8526, 0.9671], ["Nb", 0.2718, 0.8482, 0.8911], ["N", 0.0408, 0.5615, 0.6809], ["O", 0.9862, 0.2348, 0.7917], ["O", 0.6549, 0.8132, 0.6272], ["N", 0.5185, 0.0117, 0.9623], ["Nb", 0.0005, 0.9797, 0.708], ["Nb", 0.6664, 0.9342, 0.8731], ["O", 0.638, 0.9629, 0.8324], ["O", 0.1146, 0.3924, 0.9078], ["Nb", 0.5421, 0.9772, 0.8004], ["Nb", 0.0316, 0.7012, 0.7106], ["O", 0.8448, 0.465, 0.9074], ["O", 0.8319, 0.901, 0.8661], ["N", 0.8211, 0.1274, 0.8819], ["N", 0.0548, 0.8106, 0.9132], ["O", 0.873, 0.5331, 0.7214], ["O", 0.7613, 0.2527, 0.6848], ["N", 0.8699, 0.9965, 0.6801], ["N", 0.1673, 0.0687, 0.8528], ["N", 0.0784, 0.2556, 0.8512], ["Nb", 0.0033, 0.0739, 0.8744], ["Nb", 0.4646, 0.6228, 0.6563], ["O", 0.5133, 0.5261, 0.9666], ["O", 0.9285, 0.7886, 0.6848], ["O", 0.6377, 0.3283, 0.964], ["O", 0.512, 0.0029, 0.6255], ["O", 0.2509, 0.607, 0.8422], ["Nb", 0.4182, 0.6013, 0.8207], ["N", 0.8111, 0.6724, 0.9619], ["O", 0.8277, 0.1621, 0.9643], ["N", 0.7258, 0.6629, 0.9089]]}, "structure_after_r2scan": {"lattice_angstrom": [[9.228, 5.328, 0.0], [-9.228, 5.328, 0.0], [0.0, 0.0, 46.346]], "sites_fractional": [["Si", 0.007, 0.5051, 0.5915], ["Si", 0.1726, 0.8345, 0.5909], ["Si", 0.9973, 0.9974, 0.5918], ["Si", 0.1628, 0.3276, 0.5921], ["Si", 0.3338, 0.6637, 0.5892], ["Si", 0.3309, 0.1628, 0.5913], ["Si", 0.4982, 0.4992, 0.5909], ["Si", 0.6653, 0.8296, 0.5914], ["Si", 0.5025, 0.999, 0.5901], ["Si", 0.6665, 0.3325, 0.5918], ["Si", 0.8346, 0.6677, 0.592], ["Si", 0.8317, 0.166, 0.5918], ["C", 0.1702, 0.6689, 0.5766], ["C", 0.336, 0.0003, 0.5773], ["C", 0.1649, 0.1636, 0.578], ["C", 0.3298, 0.4948, 0.5776], ["C", 0.501, 0.8313, 0.5774], ["C", 0.4986, 0.3321, 0.5786], ["C", 0.6672, 0.6648, 0.5777], ["C", 0.8313, 0.9983, 0.5781], ["C", 0.6676, 0.1669, 0.5772], ["C", 0.8355, 0.5009, 0.5792], ["C", 0.0029, 0.8332, 0.5786], ["C", 0.9997, 0.3336, 0.5785], ["Si", 0.1672, 0.6672, 0.5365], ["Si", 0.3337, 1.0, 0.5368], ["Si", 0.1661, 0.166, 0.5372], ["Si", 0.332, 0.4983, 0.5369], ["Si", 0.5005, 0.8331, 0.5368], ["Si", 0.4996, 0.333, 0.5374], ["Si", 0.6669, 0.6663, 0.5371], ["Si", 0.8327, 0.9996, 0.5373], ["Si", 0.6672, 0.1669, 0.5369], ["Si", 0.8337, 0.5001, 0.5376], ["Si", 0.0006, 0.8334, 0.5374], ["Si", 0.9997, 0.3333, 0.5374], ["C", 0.1667, 0.5, 0.5235], ["C", 0.3333, 0.8333, 0.5235], ["C", 0.1667, 1.0, 0.5235], ["C", 0.3333, 0.3333, 0.5235], ["C", 0.5, 0.6667, 0.5235], ["C", 0.5, 0.1667, 0.5235], ["C", 0.6667, 0.5, 0.5235], ["C", 0.8333, 0.8333, 0.5235], ["C", 0.6667, 1.0, 0.5235], ["C", 0.8333, 0.3333, 0.5235], ["C", 0.0, 0.6667, 0.5235], ["C", 0.0, 0.1667, 0.5235], ["Si", 0.1667, 0.5, 0.4826], ["Si", 0.3333, 0.8333, 0.4826], ["Si", 0.1667, 1.0, 0.4826], ["Si", 0.3333, 0.3333, 0.4826], ["Si", 0.5, 0.6667, 0.4826], ["Si", 0.5, 0.1667, 0.4826], ["Si", 0.6667, 0.5, 0.4826], ["Si", 0.8333, 0.8333, 0.4826], ["Si", 0.6667, 1.0, 0.4826], ["Si", 0.8333, 0.3333, 0.4826], ["Si", 0.0, 0.6667, 0.4826], ["Si", 0.0, 0.1667, 0.4826], ["C", 0.1667, 0.6667, 0.469], ["C", 0.3333, 0.0, 0.469], ["C", 0.1667, 0.1667, 0.469], ["C", 0.3333, 0.5, 0.469], ["C", 0.5, 0.8333, 0.469], ["C", 0.5, 0.3333, 0.469], ["C", 0.6667, 0.6667, 0.469], ["C", 0.8333, 0.0, 0.469], ["C", 0.6667, 0.1667, 0.469], ["C", 0.8333, 0.5, 0.469], ["C", 0.0, 0.8333, 0.469], ["C", 0.0, 0.3333, 0.469], ["Si", 0.1667, 0.6667, 0.4283], ["Si", 0.3333, 0.0, 0.4283], ["Si", 0.1667, 0.1667, 0.4283], ["Si", 0.3333, 0.5, 0.4283], ["Si", 0.5, 0.8333, 0.4283], ["Si", 0.5, 0.3333, 0.4283], ["Si", 0.6667, 0.6667, 0.4283], ["Si", 0.8333, 0.0, 0.4283], ["Si", 0.6667, 0.1667, 0.4283], ["Si", 0.8333, 0.5, 0.4283], ["Si", 0.0, 0.8333, 0.4283], ["Si", 0.0, 0.3333, 0.4283], ["C", 1.0, 0.5, 0.4148], ["C", 0.1667, 0.8333, 0.4148], ["C", 0.0, 0.0, 0.4148], ["C", 0.1667, 0.3333, 0.4148], ["C", 0.3333, 0.6667, 0.4148], ["C", 0.3333, 0.1667, 0.4148], ["C", 0.5, 0.5, 0.4148], ["C", 0.6667, 0.8333, 0.4148], ["C", 0.5, 1.0, 0.4148], ["C", 0.6667, 0.3333, 0.4148], ["C", 0.8333, 0.6667, 0.4148], ["C", 0.8333, 0.1667, 0.4148], ["Si", 1.0, 0.5, 0.374], ["Si", 0.1667, 0.8333, 0.374], ["Si", 0.0, 0.0, 0.374], ["Si", 0.1667, 0.3333, 0.374], ["Si", 0.3333, 0.6667, 0.374], ["Si", 0.3333, 0.1667, 0.374], ["Si", 0.5, 0.5, 0.374], ["Si", 0.6667, 0.8333, 0.374], ["Si", 0.5, 1.0, 0.374], ["Si", 0.6667, 0.3333, 0.374], ["Si", 0.8333, 0.6667, 0.374], ["Si", 0.8333, 0.1667, 0.374], ["C", 0.1667, 0.6667, 0.3604], ["C", 0.3333, 0.0, 0.3604], ["C", 0.1667, 0.1667, 0.3604], ["C", 0.3333, 0.5, 0.3604], ["C", 0.5, 0.8333, 0.3604], ["C", 0.5, 0.3333, 0.3604], ["C", 0.6667, 0.6667, 0.3604], ["C", 0.8333, 0.0, 0.3604], ["C", 0.6667, 0.1667, 0.3604], ["C", 0.8333, 0.5, 0.3604], ["C", 0.0, 0.8333, 0.3604], ["C", 0.0, 0.3333, 0.3604], ["H", 0.1667, 0.6667, 0.3373], ["H", 0.3333, 0.0, 0.3373], ["H", 0.1667, 0.1667, 0.3373], ["H", 0.3333, 0.5, 0.3373], ["H", 0.5, 0.8333, 0.3373], ["H", 0.5, 0.3333, 0.3373], ["H", 0.6667, 0.6667, 0.3373], ["H", 0.8333, 0.0, 0.3373], ["H", 0.6667, 0.1667, 0.3373], ["H", 0.8333, 0.5, 0.3373], ["H", 0.0, 0.8333, 0.3373], ["H", 0.0, 0.3333, 0.3373], ["Si", 0.9999, 0.5026, 0.9982], ["Si", 0.1663, 0.8339, 0.0013], ["Si", 0.0017, 0.9988, 0.9998], ["Si", 0.1674, 0.3367, 0.9999], ["Si", 0.3329, 0.6667, 0.0005], ["Si", 0.3316, 0.1642, 0.9992], ["Si", 0.4999, 0.5029, 0.0011], ["Si", 0.6678, 0.8348, 0.0024], ["Si", 0.4995, 0.9994, 1.0], ["Si", 0.6618, 0.3314, 0.9993], ["Si", 0.8294, 0.6667, 0.999], ["Si", 0.8333, 0.1659, 0.0002], ["C", 0.1659, 0.6669, 0.0135], ["C", 0.3342, 0.0008, 0.0138], ["C", 0.1671, 0.1683, 0.0125], ["C", 0.3331, 0.5008, 0.0142], ["C", 0.4992, 0.8337, 0.0138], ["C", 0.4972, 0.3329, 0.013], ["C", 0.6667, 0.6679, 0.0146], ["C", 0.8361, 0.0015, 0.0138], ["C", 0.6666, 0.1673, 0.0132], ["C", 0.8309, 0.4991, 0.0118], ["C", 0.9977, 0.8315, 0.0137], ["C", 0.9988, 0.3345, 0.0127], ["Si", 0.1661, 0.6662, 0.0542], ["Si", 0.3338, 0.0003, 0.0544], ["Si", 0.167, 0.1671, 0.0539], ["Si", 0.3331, 0.5, 0.0545], ["Si", 0.4993, 0.8331, 0.0545], ["Si", 0.4991, 0.3328, 0.0541], ["Si", 0.667, 0.6669, 0.0547], ["Si", 0.8345, 0.0004, 0.0545], ["Si", 0.6666, 0.1669, 0.0541], ["Si", 0.833, 0.4997, 0.0535], ["Si", 0.999, 0.8325, 0.0542], ["Si", 0.9995, 0.3337, 0.0538], ["C", 0.1667, 0.5, 0.0678], ["C", 0.3333, 0.8333, 0.0678], ["C", 0.1667, 1.0, 0.0678], ["C", 0.3333, 0.3333, 0.0678], ["C", 0.5, 0.6667, 0.0678], ["C", 0.5, 0.1667, 0.0678], ["C", 0.6667, 0.5, 0.0678], ["C", 0.8333, 0.8333, 0.0678], ["C", 0.6667, 1.0, 0.0678], ["C", 0.8333, 0.3333, 0.0678], ["C", 0.0, 0.6667, 0.0678], ["C", 0.0, 0.1667, 0.0678], ["Si", 0.1667, 0.5, 0.1087], ["Si", 0.3333, 0.8333, 0.1087], ["Si", 0.1667, 1.0, 0.1087], ["Si", 0.3333, 0.3333, 0.1087], ["Si", 0.5, 0.6667, 0.1087], ["Si", 0.5, 0.1667, 0.1087], ["Si", 0.6667, 0.5, 0.1087], ["Si", 0.8333, 0.8333, 0.1087], ["Si", 0.6667, 1.0, 0.1087], ["Si", 0.8333, 0.3333, 0.1087], ["Si", 0.0, 0.6667, 0.1087], ["Si", 0.0, 0.1667, 0.1087], ["C", 0.1667, 0.6667, 0.1223], ["C", 0.3333, 0.0, 0.1223], ["C", 0.1667, 0.1667, 0.1223], ["C", 0.3333, 0.5, 0.1223], ["C", 0.5, 0.8333, 0.1223], ["C", 0.5, 0.3333, 0.1223], ["C", 0.6667, 0.6667, 0.1223], ["C", 0.8333, 0.0, 0.1223], ["C", 0.6667, 0.1667, 0.1223], ["C", 0.8333, 0.5, 0.1223], ["C", 0.0, 0.8333, 0.1223], ["C", 0.0, 0.3333, 0.1223], ["Si", 0.1667, 0.6667, 0.163], ["Si", 0.3333, 0.0, 0.163], ["Si", 0.1667, 0.1667, 0.163], ["Si", 0.3333, 0.5, 0.163], ["Si", 0.5, 0.8333, 0.163], ["Si", 0.5, 0.3333, 0.163], ["Si", 0.6667, 0.6667, 0.163], ["Si", 0.8333, 0.0, 0.163], ["Si", 0.6667, 0.1667, 0.163], ["Si", 0.8333, 0.5, 0.163], ["Si", 0.0, 0.8333, 0.163], ["Si", 0.0, 0.3333, 0.163], ["C", 1.0, 0.5, 0.1764], ["C", 0.1667, 0.8333, 0.1764], ["C", 0.0, 0.0, 0.1764], ["C", 0.1667, 0.3333, 0.1764], ["C", 0.3333, 0.6667, 0.1764], ["C", 0.3333, 0.1667, 0.1764], ["C", 0.5, 0.5, 0.1764], ["C", 0.6667, 0.8333, 0.1764], ["C", 0.5, 1.0, 0.1764], ["C", 0.6667, 0.3333, 0.1764], ["C", 0.8333, 0.6667, 0.1764], ["C", 0.8333, 0.1667, 0.1764], ["Si", 1.0, 0.5, 0.2173], ["Si", 0.1667, 0.8333, 0.2173], ["Si", 0.0, 0.0, 0.2173], ["Si", 0.1667, 0.3333, 0.2173], ["Si", 0.3333, 0.6667, 0.2173], ["Si", 0.3333, 0.1667, 0.2173], ["Si", 0.5, 0.5, 0.2173], ["Si", 0.6667, 0.8333, 0.2173], ["Si", 0.5, 1.0, 0.2173], ["Si", 0.6667, 0.3333, 0.2173], ["Si", 0.8333, 0.6667, 0.2173], ["Si", 0.8333, 0.1667, 0.2173], ["C", 0.1667, 0.6667, 0.2309], ["C", 0.3333, 0.0, 0.2309], ["C", 0.1667, 0.1667, 0.2309], ["C", 0.3333, 0.5, 0.2309], ["C", 0.5, 0.8333, 0.2309], ["C", 0.5, 0.3333, 0.2309], ["C", 0.6667, 0.6667, 0.2309], ["C", 0.8333, 0.0, 0.2309], ["C", 0.6667, 0.1667, 0.2309], ["C", 0.8333, 0.5, 0.2309], ["C", 0.0, 0.8333, 0.2309], ["C", 0.0, 0.3333, 0.2309], ["H", 0.1667, 0.6667, 0.254], ["H", 0.3333, 0.0, 0.254], ["H", 0.1667, 0.1667, 0.254], ["H", 0.3333, 0.5, 0.254], ["H", 0.5, 0.8333, 0.254], ["H", 0.5, 0.3333, 0.254], ["H", 0.6667, 0.6667, 0.254], ["H", 0.8333, 0.0, 0.254], ["H", 0.6667, 0.1667, 0.254], ["H", 0.8333, 0.5, 0.254], ["H", 0.0, 0.8333, 0.254], ["H", 0.0, 0.3333, 0.254], ["O", 0.5669, 0.5253, 0.8085], ["O", 0.3275, 0.6577, 0.965], ["O", 0.8673, 0.5636, 0.8292], ["Nb", 0.1345, 0.1935, 0.7715], ["O", 0.1574, 0.6468, 0.7359], ["O", 0.8376, 0.6875, 0.6273], ["N", 0.1851, 0.1048, 0.6886], ["O", 0.1673, 0.8464, 0.9663], ["O", 0.2002, 0.8294, 0.6792], ["O", 0.3188, 0.0056, 0.9152], ["O", 0.4515, 0.5687, 0.9153], ["Nb", 0.6361, 0.1683, 0.6498], ["O", 0.0724, 0.8565, 0.7311], ["O", 0.1419, 0.302, 0.6275], ["Nb", 0.2182, 0.9357, 0.8189], ["O", 0.6854, 0.2675, 0.8527], ["Nb", 0.8695, 0.2922, 0.7813], ["Nb", 0.0485, 0.5933, 0.831], ["O", 0.3148, 0.1426, 0.6264], ["N", 0.1654, 0.7782, 0.8537], ["O", 0.7259, 0.3403, 0.7952], ["N", 0.4616, 0.1131, 0.6745], ["Nb", 0.667, 0.0199, 0.9403], ["O", 0.6431, 0.8536, 0.9152], ["Nb", 0.9769, 0.1569, 0.6509], ["Nb", 0.8214, 0.8218, 0.6535], ["N", 0.4165, 0.7125, 0.7942], ["O", 0.2219, 0.6527, 0.9074], ["N", 0.3468, 0.4066, 0.8608], ["Nb", 0.132, 0.9547, 0.9375], ["N", 0.0158, 0.5146, 0.9605], ["O", 0.9797, 0.4231, 0.86], ["Nb", 0.2502, 0.7194, 0.7706], ["N", 0.6428, 0.153, 0.915], ["O", 0.33, 0.1467, 0.9633], ["Nb", 0.7932, 0.2751, 0.8822], ["O", 0.3879, 0.9031, 0.7635], ["N", 0.256, 0.3243, 0.742], ["Nb", 0.6437, 0.4122, 0.824], ["O", 0.2671, 0.3629, 0.8037], ["Nb", 0.5132, 0.4767, 0.8881], ["O", 0.4195, 0.9994, 0.8184], ["Nb", 0.8725, 0.6128, 0.9265], ["O", 0.4484, 0.2572, 0.8302], ["O", 0.0656, 0.0568, 0.909], ["O", 0.0261, 0.4741, 0.7952], ["Nb", 0.24, 0.3061, 0.702], ["O", 0.6932, 0.0841, 0.7788], ["O", 0.1948, 0.8379, 0.6267], ["O", 0.3363, 0.6591, 0.6248], ["O", 0.6498, 0.4887, 0.8613], ["N", 0.8287, 0.1628, 0.6299], ["Nb", 0.1562, 0.4036, 0.8698], ["O", 0.4833, 0.3114, 0.9098], ["N", 0.1319, 0.7553, 0.7977], ["Nb", 0.9337, 0.3728, 0.7023], ["O", 0.3479, 0.6826, 0.6754], ["O", 0.4914, 0.5115, 0.626], ["O", 0.5319, 0.6778, 0.8543], ["N", 0.9757, 0.9919, 0.6293], ["N", 0.6617, 0.3183, 0.6286], ["Nb", 0.2554, 0.2273, 0.8335], ["Nb", 0.1904, 0.6758, 0.6527], ["Nb", 0.6265, 0.6751, 0.9398], ["O", 0.0435, 0.5361, 0.6259], ["O", 0.0158, 0.9925, 0.9647], ["O", 0.9121, 0.3149, 0.743], ["O", 0.3904, 0.4536, 0.6804], ["O", 0.996, 0.0537, 0.7438], ["O", 0.4578, 0.8867, 0.8794], ["O", 0.1725, 0.3602, 0.9648], ["Nb", 0.5006, 0.1811, 0.9358], ["N", 0.1981, 0.0847, 0.7955], ["Nb", 0.1678, 0.5109, 0.9423], ["O", 0.6401, 0.7106, 0.6764], ["Nb", 0.2835, 0.0284, 0.6606], ["N", 0.0623, 0.2972, 0.6902], ["O", 0.6702, 0.8417, 0.9668], ["Nb", 0.2652, 0.8247, 0.8902], ["N", 0.0491, 0.5523, 0.6808], ["O", 0.9791, 0.2014, 0.7912], ["O", 0.6593, 0.813, 0.6273], ["N", 0.5135, 0.0054, 0.9622], ["Nb", 0.0069, 0.9699, 0.7087], ["Nb", 0.656, 0.9016, 0.8713], ["O", 0.6372, 0.9409, 0.8305], ["O", 0.105, 0.3725, 0.9085], ["Nb", 0.5366, 0.9415, 0.7982], ["Nb", 0.0267, 0.6879, 0.7087], ["O", 0.8432, 0.4388, 0.9076], ["O", 0.8131, 0.8585, 0.8661], ["N", 0.8106, 0.0945, 0.879], ["N", 0.0456, 0.7856, 0.9137], ["O", 0.8715, 0.5179, 0.7205], ["O", 0.7699, 0.2451, 0.6841], ["N", 0.8783, 0.9921, 0.6806], ["N", 0.1471, 0.0224, 0.8503], ["N", 0.0734, 0.2209, 0.8525], ["Nb", 0.992, 0.0301, 0.8724], ["Nb", 0.4684, 0.6214, 0.6563], ["O", 0.51, 0.5209, 0.9661], ["O", 0.924, 0.7751, 0.6854], ["O", 0.6347, 0.3154, 0.9638], ["O", 0.515, 0.0014, 0.6253], ["O", 0.2326, 0.558, 0.8395], ["Nb", 0.4209, 0.5767, 0.8225], ["N", 0.8097, 0.6646, 0.9618], ["O", 0.8236, 0.1476, 0.9644], ["N", 0.7161, 0.6265, 0.9089]]}, "definitions": "The barrier for holes is the channel's valence edge less the insulator's, and that for electrons is the insulator's conduction edge less the channel's. By our own rule, the glass's valence edge passes over one filled level for every 20 anions, which in oxides usually puts it 0.2 to 0.7 eV under the highest, and with nitrogen can put it further. Its conduction edge passes over up to as many empty levels that are spread over fewer than ten atoms.", "run_times": ["r²SCAN and HSE06 on the channel's crystal (8 atoms): 8 s on 16 vCPUs (Intel Xeon).", "melt, quench and vibrations of the glass with PET-MAD, 6 runs (102 atoms): 967 to 1,585 s each on 4 vCPUs (AMD EPYC, Intel Xeon).", "r²SCAN relaxation of the glass in the DFT code, 6 runs (102 atoms): 136 to 446 s each on 16 vCPUs (AMD EPYC).", "levels of the glass in the DFT code, once with HSE06 and twice with dielectric-dependent PBE0, 6 runs (102 atoms): 248 to 392 s each on 16 vCPUs (AMD EPYC).", "melt and quench of the insulator on the channel with PET-MAD, 10 runs (277 atoms): 1,302 to 1,869 s each on 16 vCPUs (AMD EPYC).", "r²SCAN relaxation of the stack in the DFT code, 10 runs (373 atoms): 352 to 1,340 s each on 16 vCPUs (AMD EPYC, Intel Xeon)."]}